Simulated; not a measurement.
{"formula": "C6H7NO3S", "space_group": "Pca2_1", "property": "effective masses", "method": {"name": "r²SCAN+rVV10 without spin–orbit coupling or phonons, as the bare bands' conductivity masses, averaged over each edge's carriers at 300 K", "program": "The DFT code and BoltzTraP2 26.3.1"}, "notes": ["A carrier's mass is the harmonic mean over directions.", "The distance to the next band is the least at one k-point, among the states within 0.1 eV of the edge.", "Values are capped at 50 mₑ. A heavier mass is only rough, and the interpolation's noise can make it far too light.", "Coordinates of k are in the reciprocal axes of the conventional cell.", "The remaining notes are on the crystal's structure and ground state.", "In a crystal of molecules, the gap in r²SCAN+rVV10 was typically 35 to 45% narrower than by G₀W₀ in our tests."], "structure": {"cell": {"a": 7.439, "b": 7.21, "c": 13.787}, "sites": [["C", "4a", 0.0326, 0.2353, 0], ["C", "4a", 0.0338, 0.7376, 0.3045], ["C", "4a", 0.0695, 0.6173, 0.4658], ["C", "4a", 0.0733, 0.1183, 0.8392], ["C", "4a", 0.1038, 0.6045, 0.367], ["C", "4a", 0.1064, 0.1042, 0.938], ["H", "4a", 0.0672, 0.8166, 0.6353], ["H", "4a", 0.1028, 0.3418, 0.1331], ["H", "4a", 0.1461, 0.1128, 0.1216], ["H", "4a", 0.1223, 0.5155, 0.5161], ["H", "4a", 0.1306, 0.0182, 0.7894], ["H", "4a", 0.1857, 0.4926, 0.3386], ["H", "4a", 0.1872, -0.0083, 0.9667], ["O", "4a", 0.0685, 0.2321, 0.6231], ["O", "4a", 0.1798, 0.5548, 0.163], ["O", "4a", 0.2244, 0.8859, 0.1685], ["N", "4a", 0.0568, 0.217, 0.1041], ["S", "4a", 0.092, 0.7333, 0.1796]], "relaxed_in": "r²SCAN+rVV10", "starting_structure": "a measured one from the Crystallography Open Database"}, "values": {"electron_mass_mₑ": 4.7, "electron_masses_by_direction_mₑ": {"along a": 2.8, "along b": 4.0, "along c": 26}, "electron_density_of_states_mass_mₑ": 4.5, "effective_density_of_conduction_states_at_300_K_per_cm3": 2.4e+20, "conduction_bottom_at": "Γ", "distance_to_the_next_conduction_band_eV": 0.0, "hole_mass_mₑ": 18, "hole_masses_by_direction_mₑ": {"along c": 11, "along a": 14, "along b": "over 50"}, "hole_density_of_states_mass_mₑ": 19, "effective_density_of_valence_states_at_300_K_per_cm3": 2.1e+21, "valence_top_at": "near k = (0.15, 0.45, 0)", "distance_to_the_next_valence_band_eV": 0.0}, "ground_state": {"method": "r²SCAN+rVV10", "program": "dft", "energy_above_hull_meV_per_atom": 183, "magnetic_order": "none"}, "notes_on_the_results": {"notes": ["The valence band comes within 0.02 eV of its top at Γ too.", "Holes, whose edge lies at a point near k = (0.15, 0.45, 0): 10.9 mₑ along c, 13.9 along a and 230 along b, with a harmonic mean of 17.9. Their band comes within 0.02 eV of that edge at Γ, where the gap counts as direct. Their density-of-states mass, with all bands and valleys, is 19.0 mₑ. At the edge's own wavevector, the next band lies 0.04 eV lower. Among the states within 0.1 eV of the edge, that vertical distance falls to zero."], "on_the_method": {"known_error": "We have no test on crystals of molecules or on bands as narrow as its electrons' and holes', whose masses depend strongly on the functional, and whose real carriers often hop as small polarons."}}, "run_times": {"this_property": ["r²SCAN+rVV10 single point with band energies, 6 runs (72 atoms, 18 k-points): from 17 s (bands at 24 k-points) to 7.8 min (bands at 320 k-points) on 16 vCPUs, summing to 15 min.", "BoltzTraP2, band interpolation and Boltzmann transport (72 atoms, 20 bands, 248 irreducible k-points): 3 s on 4 vCPUs (AMD EPYC).", "Together these used 3.9 vCPU-hours."]}}